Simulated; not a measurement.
{"formula": "Cs2CuPS4", "space_group": "Fddd", "property": "relaxed structure and formation energy", "method": {"name": "r²SCAN+rVV10", "program": "dft"}, "notes": ["A learned potential took the relaxation's first steps, and DFT finished it. No distortion of lower symmetry was looked for, except any that an order of spins or orbitals brings, so the crystal may be unstable against one.", "The hull is built from a list of measured and predicted phases of these elements, in the same method. Most of those were relaxed by a learned potential and then loosely by DFT, which in a few left the potential's cell as it was.", "In our tests the cohesive energies of 22 transition metals missed by 0.4 eV per atom on average, and a compound carries its elements' errors in proportion.", "The formation energy is relative to bcc Cs, fcc Cu, black P (measured enthalpies usually start from red P or else from white P, which lies higher) and orthorhombic S₈.", "Our list of phases has no other structure of this formula, so none was compared.", "r²SCAN+rVV10 puts Cu's and Ag's filled d levels too high, so such a compound's gap is typically 0.6 to 1.1 eV too narrow, and can close."], "structure": {"origin_choice": 2, "cell": {"a": 5.829, "b": 13.001, "c": 24.031}, "sites": [["Cs", "16g", 0.125, 0.125, 0.3002], ["Cu", "8a", 0.125, 0.125, 0.125], ["P", "8b", 0.125, 0.125, 0.625], ["S", "32h", 0.0885, 0.2863, 0.8266]], "relaxed_in": "r²SCAN+rVV10", "before_relaxation": {"source": "a calculated one from the Alexandria database", "space_group": "Fddd", "origin_choice": 2, "cell": {"a": 5.908, "b": 13.642, "c": 24.61}, "sites": [["Cs", "16g", 0.125, 0.125, 0.3016], ["Cu", "8a", 0.125, 0.125, 0.125], ["P", "8b", 0.125, 0.125, 0.625], ["S", "32h", 0.0868, 0.289, 0.8281]]}}, "values": {"formation_energy_eV_per_atom": -0.913, "energy_above_hull_meV_per_atom": 43, "cohesive_energy_eV_per_atom": 3.61, "band_gap_eV": 1.7, "gap_is_direct": false, "least_direct_gap_eV": 1.92, "density_g_per_cm3": 3.56, "volume_Å3_per_atom": 28.46, "magnetic_order": "none", "dimensions_of_bonding": 3, "is_polar": false, "nearest_neighbours_Å": {"P–S": 2.06, "Cu–S": 2.34, "Cs–S": 3.48}, "neighbours": {"Cs": "8 S at 3.48 to 3.82 Å [2 more S at 4.45 Å]", "Cu": "4 S at 2.34 Å [CuS₄, with angles of 89, 120 and 121°]", "P": "4 S at 2.06 Å", "S": "1 P at 2.06 Å, 1 Cu at 2.34 Å (P–S–Cu 83°) and 4 Cs at 3.48 to 3.82 Å"}, "shortest_distances_of_other_pairs_Å": {"Cs–Cu": 3.99, "Cs–P": 3.99}, "lowest_mixture_of_other_formulas": [{"formula": "Cs3PS4", "space_group": "Pnma", "share_of_atoms": 0.667, "formation_energy_eV_per_atom": -1.246, "structure_is_from": "OQMD"}, {"formula": "Cu3PS4", "space_group": "Pmn2_1", "share_of_atoms": 0.333, "formation_energy_eV_per_atom": -0.376, "structure_is_from": "the Materials Project"}], "energy_above_that_mixture_meV_per_atom": 43}, "notes_on_the_results": {"notes": ["Through its 4 S, Cu shares edges with 2 P. Through its 4 S, P shares edges with 2 Cu. That count leaves out Cs.", "No moments survive from a start with parallel spins.", "The band gap is indirect, from a point near k = (0.56, 0, 0) to Γ. The least direct gap lies at Γ. Here k is in the reciprocal axes of the conventional cell."], "on_the_method": {"known_error": "On compounds with a large volume per atom in our tests, it missed measured formation enthalpies by 0.06 eV per atom and volumes by 1.7% on average. Its competing phases and elements may have used any of our builds. Put on one zero, their energies agreed within 0.13 meV per atom in nine of ten, but about one magnetic run in fifty ended in another state."}}, "run_times": {"relaxation_and_ground_state": ["The learned potential PET-MAD, first guess at the structure, which DFT may not use (16 atoms): 12 s on 4 vCPUs (AMD EPYC).", "r²SCAN+rVV10 single point (16 atoms, 20 k-points, spin-polarised): 27 s on 4 vCPUs (Intel Xeon).", "r²SCAN+rVV10 single point (16 atoms, 120 k-points): 11 s on 16 vCPUs (Intel Xeon).", "r²SCAN+rVV10 relaxation (16 atoms, 20 k-points, 5 steps): 12 s on 16 vCPUs (Intel Xeon).", "r²SCAN+rVV10 single point with band energies (16 atoms, 20 k-points, bands at 42 k-points): 6 s on 16 vCPUs (AMD EPYC).", "r²SCAN+rVV10 single point with band energies (16 atoms, 20 k-points, bands at 12 k-points): 25 s on 4 vCPUs (Intel Xeon).", "Together these used 12 vCPU-minutes."]}}